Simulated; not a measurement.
{"formula": "Ba2Cr4GeSe10", "space_group": "P-1", "property": "relaxed structure and formation energy", "method": {"name": "r²SCAN+rVV10", "program": "dft"}, "notes": ["A learned potential took the relaxation's first steps, and DFT finished it. No distortion of lower symmetry was looked for, except any that an order of spins or orbitals brings, so the crystal may be unstable against one.", "The hull is built from a list of measured and predicted phases of these elements, in the same method. Most of those were relaxed by a learned potential and then loosely by DFT, which in a few left the potential's cell as it was.", "In our tests the cohesive energies of 22 transition metals missed by 0.4 eV per atom on average, and a compound carries its elements' errors in proportion.", "A label such as Ba1 counts that element's sites, in the structure's order.", "Our list of phases has no other structure of this formula, so none was compared.", "Its gap is called direct or indirect in the zone of the magnetic cell, which is twice as large as the crystal's primitive cell and folds its bands.", "Without a U, the gap in r²SCAN+rVV10 of a compound with moments on an open d shell can be several times too narrow.", "r²SCAN+rVV10 can choose the wrong magnetic order, or give one to a crystal that really has none."], "values": {"formation_energy_eV_per_atom": -1.165, "energy_above_hull_meV_per_atom": 0, "cohesive_energy_eV_per_atom": 4.14, "band_gap_eV": 0.85, "gap_is_direct": true, "least_direct_gap_eV": 0.85, "density_g_per_cm3": 5.43, "volume_Å3_per_atom": 24.21, "magnetic_order": "antiferromagnetic", "kind_of_order_is_decided_in_this_method": true, "net_moment_μB_per_formula_unit": 0.0, "dimensions_of_bonding": 3, "is_polar": false, "nearest_neighbours_Å": {"Ge–Se": 2.34, "Cr–Se": 2.48, "Ba–Se": 3.25}, "neighbours": {"Ba1": "9 Se at 3.25 to 3.73 Å", "Ba2": "9 Se at 3.34 to 3.64 Å", "Cr1, Cr2, Cr3 and Cr4": "6 Se at 2.48 to 2.60 Å and 1 Cr at 2.94 to 2.98 Å [CrSe₆ octahedron, angles 84 to 94°]", "Ge": "4 Se (1 at 2.34 and 3 at 2.36 Å) [GeSe₄ tetrahedron, angles 100 to 118°]", "Se1 and Se10": "1 Ge at 2.36 Å, 1 Cr at 2.57 to 2.59 Å (Ge–Se–Cr 114 to 115°) and 3 Ba at 3.44 to 3.57 Å", "Se2 and Se9": "3 Cr at 2.48 to 2.51 Å and 1 Ba at 3.40 to 3.42 Å", "Se3": "4 Cr at 2.48 to 2.56 Å and 1 Ba at 3.31 Å", "Se4": "4 Cr (2 at 2.55, 1 at 2.57 and 1 at 2.59 Å)", "Se5 and Se6": "1 Ge at 2.34 to 2.36 Å and 4 Ba at 3.25 to 3.73 Å", "Se7": "4 Cr (2 at 2.57, 1 at 2.59 and 1 at 2.60 Å) and 1 Ba at 3.34 Å", "Se8": "4 Cr (2 at 2.48, 1 at 2.54 and 1 at 2.55 Å)"}, "shortest_distances_of_other_pairs_Å": {"Ba–Ge": 3.83}, "lowest_mixture_of_other_formulas": [{"formula": "Cr2Se3", "space_group": "R-3", "share_of_atoms": 0.588, "formation_energy_eV_per_atom": -0.834, "structure_is_from": "the Materials Project"}, {"formula": "Ba2GeSe4", "space_group": "P2_1/m", "share_of_atoms": 0.412, "formation_energy_eV_per_atom": -1.604, "structure_is_from": "the Materials Project"}], "energy_above_that_mixture_meV_per_atom": -14}, "measured": ["Measured: band gap 0.64 eV (triclinic).", "Measured: density 5.456 g/cm³ (triclinic, X-ray density).", "Measured: density 5.456 g/cm³ (triclinic, calculated from X-ray cell)."], "structure": {"cell": {"a": 7.137, "b": 9.612, "c": 12.782, "alpha": 108.43, "beta": 97.99, "gamma": 89.85}, "sites": [["Ba", "2i", 0.211, 0.4206, 0.3247], ["Ba", "2i", 0.2698, 0.1455, 0.579], ["Cr", "2i", 0.0917, 0.0147, 0.8796], ["Cr", "2i", 0.113, 0.3399, 0.9859], ["Cr", "2i", 0.3743, 0.6641, 0.0101], ["Cr", "2i", 0.4032, 0.9836, 0.1176], ["Ge", "2i", 0.2731, 0.7518, 0.5907], ["Se", "2i", 0.0235, 0.8898, 0.6679], ["Se", "2i", 0.0986, 0.5189, 0.8821], ["Se", "2i", 0.1474, 0.1476, 0.0866], ["Se", "2i", 0.1652, 0.812, 0.153], ["Se", "2i", 0.2276, 0.7778, 0.4115], ["Se", "2i", 0.2772, 0.5132, 0.6019], ["Se", "2i", 0.3365, 0.1905, 0.852], ["Se", "2i", 0.352, 0.8528, 0.908], ["Se", "2i", 0.3997, 0.4804, 0.1102], ["Se", "2i", 0.4417, 0.1083, 0.3317]], "relaxed_in": "r²SCAN+rVV10", "before_relaxation": {"source": "a calculated one from the Open Quantum Materials Database", "space_group": "P-1", "cell": {"a": 7.236, "b": 9.737, "c": 12.949, "alpha": 107.99, "beta": 98.04, "gamma": 90.02}, "sites": [["Ba", "2i", 0.2106, 0.4209, 0.3254], ["Ba", "2i", 0.2711, 0.1413, 0.5788], ["Cr", "2i", 0.0943, 0.01, 0.8775], ["Cr", "2i", 0.1206, 0.3398, 0.9888], ["Cr", "2i", 0.3753, 0.6619, 0.008], ["Cr", "2i", 0.4051, 0.9889, 0.1195], ["Ge", "2i", 0.2731, 0.7523, 0.5903], ["Se", "2i", 0.0235, 0.8888, 0.6681], ["Se", "2i", 0.0967, 0.5217, 0.8891], ["Se", "2i", 0.1461, 0.1421, 0.0829], ["Se", "2i", 0.1622, 0.8134, 0.1484], ["Se", "2i", 0.2279, 0.7784, 0.4107], ["Se", "2i", 0.2765, 0.513, 0.6008], ["Se", "2i", 0.3378, 0.1896, 0.8529], ["Se", "2i", 0.3533, 0.8554, 0.9136], ["Se", "2i", 0.4019, 0.4798, 0.109], ["Se", "2i", 0.4402, 0.1094, 0.3313]]}}, "notes_on_the_results": {"notes": ["Through its 9 Se, Ba1 shares faces with 1 Ba and 1 Cr, edges with 4 Ba, 2 Cr and 3 Ge, and corners with 5 Ba and 5 Cr. Through its 9 Se, Ba2 shares faces with 3 Ba and 1 Ge, edges with 2 Ba, 2 Cr and 2 Ge, and corners with 5 Ba, 4 Cr and 1 Ge. Through its 6 Se, each Cr shares faces with 0 to 1 Ba and 1 Cr, edges with 0 to 2 Ba and 4 Cr, and corners with 1 to 4 Ba, 4 Cr (Cr–Se–Cr 127 to 134°) and 0 to 1 Ge. Through its 4 Se, Ge shares a face with 1 Ba, edges with 5 Ba, and corners with 1 Ba and 2 Cr.", "The formation energy is relative to bcc Ba, antiferromagnetic bcc Cr, diamond Ge and trigonal Se.", "Against the structure on which the magnetic orders were first compared, the lowest one's relaxation shifts atoms by up to 0.06 Å."], "on_the_method": {"known_error": "On compounds with a large volume per atom in our tests, it missed measured formation enthalpies by 0.06 eV per atom and volumes by 1.7% on average. Its competing phases and elements may have used any of our builds. Put on one zero, their energies agreed within 0.13 meV per atom in nine of ten, but about one magnetic run in fifty ended in another state."}}, "run_times": {"relaxation_and_ground_state": ["The learned potential PET-OMat, first guess at the structure, which DFT may not use (34 atoms): 8 s on 4 vCPUs (Intel Xeon).", "r²SCAN+rVV10 single point, 58 runs: from 12 s (34 atoms, 16 k-points, light settings) to 3.5 min (68 atoms, 32 k-points, spin-polarised) on 16 vCPUs (AMD EPYC), summing to 40 min.", "r²SCAN+rVV10 relaxation, 6 runs (spin-polarised): from 62 s (34 atoms, 24 k-points, 7 steps) to 4.1 min (68 atoms, 12 k-points, 6 steps) on 16 vCPUs (AMD EPYC), summing to 13 min.", "r²SCAN+rVV10 single point with band energies, 2 runs (68 atoms, 32 k-points, spin-polarised): 3.1 min (bands at 14 k-points) and 6.3 min (bands at 64 k-points) on 16 vCPUs (AMD EPYC).", "Together these used 17 vCPU-hours."]}}